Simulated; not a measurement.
{"formula": "SrCuMg30O32", "space_group": "P4/mmm", "property": "electric field gradients and quadrupole couplings", "method": {"name": "r²SCAN+U (U = 3 eV on Cu)", "program": "dft", "known_error": "In our tests on 74 crystals, none a known magnet or with a U, 83 quadrupole couplings lay typically 10% from the measured ones, but small ones can be far off, and in four salts with nearly degenerate d orbitals Fe's Mössbauer splittings were mostly 1.6 to 3 times too large."}, "notes": ["The gradients are for atoms at rest. Vzz is the tensor's principal value of largest size. A coupling is the size of eQVzz/h, for the isotope's tabulated quadrupole moment Q (Stone, IAEA, INDC(NDS)-0833, 2021). A site's number counts its element's sites in the structure's order.", "The gradients are those of the magnetic state, whose order, uneven filling of the orbitals or slight distortion can give a site a gradient or an asymmetry that the structure's symmetry forbids. Where it makes a site's atoms differ, the largest is given. An NQR line leaves out the hyperfine field of that order, which would split it.", "The remaining notes are on the crystal's structure and ground state.", "In our tests on ten oxides and oxychlorides of divalent Cu, the gap in r²SCAN with a U missed measured ones by 0.4 eV on average, and was from 1.0 too narrow to 0.4 too wide.", "r²SCAN+U can choose the wrong magnetic order, or give one to a crystal that really has none."], "caution": "Some of these results are doubtful; see the notes after them.", "structure": {"cell": {"a": 8.52, "c": 8.446}, "sites": [["Sr", "1a", 0, 0, 0], ["Cu", "1b", 0, 0, 0.5], ["Mg", "1c", 0.5, 0.5, 0], ["Mg", "1d", 0.5, 0.5, 0.5], ["Mg", "2e", 0, 0.5, 0.5], ["Mg", "2f", 0, 0.5, 0], ["Mg", "4j", 0.2552, 0.2552, 0], ["Mg", "4k", 0.2498, 0.2498, 0.5], ["Mg", "8s", 0.2565, 0, 0.256], ["Mg", "8t", 0.2507, 0.5, 0.2508], ["O", "2g", 0, 0, 0.2741], ["O", "2h", 0.5, 0.5, 0.2506], ["O", "4i", 0, 0.5, 0.2525], ["O", "4l", 0.2698, 0, 0], ["O", "4m", 0.2601, 0, 0.5], ["O", "4n", 0.2538, 0.5, 0], ["O", "4o", 0.2517, 0.5, 0.5], ["O", "8r", 0.2494, 0.2494, 0.2498]], "relaxed_in": "r²SCAN+U (U = 3 eV on Cu)", "starting_structure": "a calculated one from the Materials Project"}, "values": {"sites": {"Sr": {"Vzz_1e21_V_per_m2": 4.85, "asymmetry": 0.0, "isotope": "87Sr", "quadrupole_coupling_size_MHz": 35.8, "highest_NQR_line_MHz": 5.97}, "Cu": {"Vzz_1e21_V_per_m2": 18.2, "asymmetry": 0.0, "Vzz_axis": "along c (towards a neighbouring O)", "isotope": "63Cu", "quadrupole_coupling_size_MHz": 96.9, "highest_NQR_line_MHz": 48.4}, "Mg1": {"Vzz_1e21_V_per_m2": 0.26, "asymmetry": 0.01, "isotope": "25Mg", "quadrupole_coupling_size_MHz": 1.27, "highest_NQR_line_MHz": 0.38}, "Mg2": {"Vzz_1e21_V_per_m2": -0.076, "asymmetry": 0.06, "isotope": "25Mg", "quadrupole_coupling_size_MHz": 0.367, "highest_NQR_line_MHz": 0.11}, "Mg3": {"Vzz_1e21_V_per_m2": 0.92, "asymmetry": 0.9, "isotope": "25Mg", "quadrupole_coupling_size_MHz": 4.42, "highest_NQR_line_MHz": 1.19}, "Mg4": {"Vzz_1e21_V_per_m2": -2.91, "asymmetry": 0.17, "isotope": "25Mg", "quadrupole_coupling_size_MHz": 14.0, "highest_NQR_line_MHz": 4.18}, "Mg5": {"Vzz_1e21_V_per_m2": 0.38, "asymmetry": 0.05, "isotope": "25Mg", "quadrupole_coupling_size_MHz": 1.81, "highest_NQR_line_MHz": 0.542}, "Mg6": {"Vzz_1e21_V_per_m2": 0.2, "asymmetry": 0.55, "isotope": "25Mg", "quadrupole_coupling_size_MHz": 0.986, "highest_NQR_line_MHz": 0.281}, "Mg7": {"Vzz_1e21_V_per_m2": -0.38, "asymmetry": 0.75, "isotope": "25Mg", "quadrupole_coupling_size_MHz": 1.82, "highest_NQR_line_MHz": 0.5}, "Mg8": {"Vzz_1e21_V_per_m2": -0.29, "asymmetry": 0.54, "isotope": "25Mg", "quadrupole_coupling_size_MHz": 1.42, "highest_NQR_line_MHz": 0.405}, "O1": {"Vzz_1e21_V_per_m2": 1.73, "asymmetry": 0.0, "isotope": "17O", "quadrupole_coupling_size_MHz": 1.07, "highest_NQR_line_MHz": 0.322}, "O2": {"Vzz_1e21_V_per_m2": -0.4, "asymmetry": 0.0, "isotope": "17O", "quadrupole_coupling_size_MHz": 0.249, "highest_NQR_line_MHz": 0.075}, "O3": {"Vzz_1e21_V_per_m2": 0.87, "asymmetry": 0.29, "isotope": "17O", "quadrupole_coupling_size_MHz": 0.538, "highest_NQR_line_MHz": 0.159}, "O4": {"Vzz_1e21_V_per_m2": -3.89, "asymmetry": 0.0, "isotope": "17O", "quadrupole_coupling_size_MHz": 2.41, "highest_NQR_line_MHz": 0.723}, "O5": {"Vzz_1e21_V_per_m2": 0.98, "asymmetry": 0.99, "isotope": "17O", "quadrupole_coupling_size_MHz": 0.608, "highest_NQR_line_MHz": 0.161}, "O6": {"Vzz_1e21_V_per_m2": 0.56, "asymmetry": 0.35, "isotope": "17O", "quadrupole_coupling_size_MHz": 0.344, "highest_NQR_line_MHz": 0.101}, "O7": {"Vzz_1e21_V_per_m2": -0.26, "asymmetry": 0.01, "isotope": "17O", "quadrupole_coupling_size_MHz": 0.163, "highest_NQR_line_MHz": 0.049}, "O8": {"Vzz_1e21_V_per_m2": 0.23, "asymmetry": 0.59, "isotope": "17O", "quadrupole_coupling_size_MHz": 0.141, "highest_NQR_line_MHz": 0.04}}}, "ground_state": {"method": "r²SCAN+U", "program": "dft", "energy_above_hull_meV_per_atom": 47, "magnetic_order": "antiferromagnetic"}, "notes_on_the_results": {"notes": ["By Löwdin's projections, Cu's d orbitals hold 9.30 electrons, and dxy + dx²−y² − (dxz + dyz)/2 − dz² is +0.68, with z along the axis of Vzz. These counts move charge from anions to cations, so they compare only between sites with like neighbours, and to about 0.03 electron. A positive imbalance makes Vzz more positive, but uneven p orbitals, which aren't counted, often outweigh it.", "Where the asymmetry is near 1, Vzz's sign and axis say little.", "The remaining notes are on the crystal's structure and ground state.", "The electrons with a U may settle in several states, and this is the lowest that a search found in this cell."]}, "run_times": {"this_property": ["r²SCAN+U single point with electric field gradients (128 atoms, 54 k-points, spin-polarised): 4.5 min on 16 vCPUs (AMD EPYC).", "r²SCAN+U single point (128 atoms, 54 k-points, spin-polarised): 5.2 min on 32 vCPUs (Intel Xeon).", "Together these used 4.0 vCPU-hours."]}}